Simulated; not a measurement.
{"formula": "Mn(IO3)2", "space_group": "P2_1", "property": "dielectric response", "method": {"name": "r²SCAN finite displacements for the vibrations and the Born charges, by forces and Berry phases, and HSE06 perturbation theory for the electronic permittivity, at 0 K, in its magnetic order", "program": "dft", "known_error": "In our tests of this method on magnetic insulators in which HSE06 gave a value, most of them with a U, the electronic permittivity was typically 5% from the measured one (12 crystals, whose mean errors reached 10%), and the static one typically 7% (15, many measured at room temperature, whose mean errors reached 21%)."}, "notes": ["Perturbation theory here doesn't take r²SCAN with spin, so the electronic permittivity is HSE06's, on the same structure.", "The indices and the reflectance, at normal incidence, hold well below the gap and above the vibrations, and the polarisability is by Clausius and Mossotti's relation. A single permittivity is a mean over directions, and the single index and the reflectance follow from the mean electronic permittivity. The principal indices are listed lowest first, and the birefringence is their spread.", "Tensors have x along a and y in the plane of a and b, and a Born tensor is that of the atom at its site's listed position, with a row for each direction of the field. An element's sites are numbered in the structure's order.", "The listed frequencies are harmonic, at Γ and transverse, with each degenerate set given once. Stability away from Γ wasn't calculated.", "The static permittivity is for a cell that keeps its shape, so it leaves out any part from a piezoelectric strain.", "The values leave out spin–orbit coupling.", "The remaining notes are on the crystal's structure and ground state.", "r²SCAN can choose the wrong magnetic order, or give one to a crystal that really has none."], "caution": "The crystal's structure or ground state is in some doubt; see the notes after the results.", "structure": {"cell": {"a": 5.62, "b": 5.108, "c": 9.676, "beta": 90.3}, "sites": [["Mn", "2a", 0.233, 0, 0.2445], ["I", "2a", 0.2622, 0.5695, 0.5671], ["I", "2a", 0.268, 0.0857, 0.8992], ["O", "2a", 0.0102, 0.2337, 0.3787], ["O", "2a", 0.0937, 0.2836, 0.7787], ["O", "2a", 0.1542, 0.2139, 0.0616], ["O", "2a", 0.3356, 0.7772, 0.4204], ["O", "2a", 0.4535, 0.7681, 0.1072], ["O", "2a", 0.4635, 0.7237, 0.6914]], "relaxed_in": "r²SCAN", "starting_structure": "a calculated one from the Materials Project"}, "values": {"static_permittivity": 7.66, "electronic_permittivity": 3.69, "ionic_permittivity": 3.97, "refractive_index": 1.92, "principal_refractive_indices": [1.795, 1.972, 1.992], "birefringence": 0.197, "reflectance_below_the_gap": 0.1, "electronic_polarisability_Å3_per_formula_unit": 15.7, "static_permittivity_tensor": [[8.4, 0, -0.12], [0, 5.97, 0], [-0.12, 0, 8.63]], "electronic_permittivity_tensor": [[3.89, 0, 0.02], [0, 3.22, 0], [0.02, 0, 3.96]], "born_charges_e": [{"site": "Mn", "mean": 2.76, "tensor": [[3.08, -0.01, -0.32], [-0.02, 2.06, -0.21], [0.36, 0.01, 3.16]]}, {"site": "I1", "mean": 3.73, "tensor": [[4.25, 0, -0.03], [0.05, 3.03, -0.39], [-0.4, -0.08, 3.91]]}, {"site": "I2", "mean": 3.41, "tensor": [[3.42, -0.15, 0.32], [0.06, 2.72, -0.5], [0.2, -0.16, 4.1]]}, {"site": "O1", "mean": -1.71, "tensor": [[-2.5, -0.85, 0.42], [-0.11, -1.29, -0.31], [0.23, -0.1, -1.34]]}, {"site": "O2", "mean": -1.65, "tensor": [[-1.37, 0.71, -0.45], [0.09, -1.35, 0.63], [-0.52, 1.23, -2.25]]}, {"site": "O3", "mean": -1.59, "tensor": [[-1.32, 0.38, 0.59], [0.15, -1.03, 0.47], [0.46, -0.47, -2.41]]}, {"site": "O4", "mean": -1.68, "tensor": [[-1.56, -0.61, 0.35], [-0.53, -1.52, 0.54], [0.42, 1.15, -1.95]]}, {"site": "O5", "mean": -1.56, "tensor": [[-2.15, 1.11, -0.26], [0.47, -1.29, 0.28], [-0.15, 0.11, -1.25]]}, {"site": "O6", "mean": -1.72, "tensor": [[-1.83, -0.21, -0.6], [0.27, -1.33, -0.17], [-0.59, -0.64, -1.99]]}], "infrared_active_frequencies_cm-1": [58, 73, 76, 84, 93, 104, 112, 120, 132, 143, 144, 151, 151, 166, 170, 177, 187, 194, 197, 198, 207, 216, 223, 234, 235, 240, 254, 313, 316, 319, 330, 337, 342, 361, 364, 389, 393, 394, 417, 692, 709, 709, 714, 719, 724, 729, 737, 751, 761, 777, 788], "permittivity_that_each_adds": [0.01, 0.0, 0.01, 0.03, 0.07, 0.01, 0.01, 0.04, 0.0, 0.01, 0.01, 0.04, 0.17, 0.11, 0.05, 0.01, 0.01, 0.06, 0.14, 0.01, 0.01, 0.17, 0.02, 0.0, 0.5, 0.66, 0.0, 0.24, 0.22, 0.11, 0.02, 0.03, 0.03, 0.1, 0.06, 0.06, 0.13, 0.03, 0.01, 0.02, 0.0, 0.31, 0.02, 0.31, 0.01, 0.04, 0.01, 0.0, 0.0, 0.0, 0.0], "other_optical_frequencies_cm-1": [], "highest_polar_longitudinal_frequency_cm-1": 811}, "ground_state": {"method": "r²SCAN", "program": "dft", "energy_above_hull_meV_per_atom": 75, "magnetic_order": "antiferromagnetic"}, "notes_on_the_results": {"notes": ["Of the 3.97 that the ions add to the mean permittivity, 0.66 comes from the vibration at 240 cm⁻¹ (kinetic energy 68% O and 29% Mn) and 0.50 from that at 235 cm⁻¹ (49% O and 47% Mn). The lowest vibration that adds 0.1 or more is at 151 cm⁻¹ (89% O and 10% I), and adds 0.17. The polar vibrations' mean frequency, weighted by what each adds and taken over inverse squares, is 235 cm⁻¹. That leaves out those under 93 cm⁻¹, which together add only 0.06.", "The lowest optical vibration's kinetic energy is 65% I and 32% O, and the highest one's 88% O and 12% I.", "For comparison, the crystal was relaxed again and calculated wholly in PBEsol, with a U of 3.9 eV on Mn. Its volume there is 2.8% smaller. Its gap on the k-mesh is then 2.48 eV. That gives a mean electronic permittivity of 4.52 and a static one of 9.38, with the lowest vibration at 62 cm⁻¹. That relaxation, and any run in PBEsol with phonons or Berry phases, count in this record's times, but not in its values.", "The remaining notes are on the crystal's structure and ground state.", "Learned potentials relaxed some other structures of this formula and put them higher, and DFT didn't calculate them, so one may still be lower.", "Without a U, the gap in r²SCAN of a compound with moments on an open d shell can be several times too narrow."]}, "run_times": {"this_property": ["r²SCAN finite-difference Γ-point phonons with their ground state (18 atoms, 60 k-points, spin-polarised): 16 min on 16 vCPUs (AMD EPYC).", "r²SCAN single point with Berry-phase polarisation, 55 runs (18 atoms, 90 k-points, spin-polarised): 20 to 35 s each on 16 vCPUs (AMD EPYC), summing to 22 min.", "HSE06 single point (18 atoms, 18 k-points, spin-polarised): 38 s on 16 vCPUs (AMD EPYC).", "HSE06 DFPT permittivity and Born charges with their ground state (18 atoms, 18 k-points, further k-points of its own for the field's response, spin-polarised): 8.6 min on 32 vCPUs (AMD EPYC).", "PBEsol+U single point (18 atoms, 36 k-points, spin-polarised): 22 s on 4 vCPUs (AMD EPYC).", "PBEsol+U single point (18 atoms, 144 k-points, spin-polarised): 44 s on 16 vCPUs (AMD EPYC).", "PBEsol+U relaxation (18 atoms, 36 k-points, spin-polarised, 7 steps): 18 s on 16 vCPUs (AMD EPYC).", "PBEsol+U single point with band energies, 3 runs (18 atoms, 144 k-points, spin-polarised): from 33 s (bands at 30 k-points) to 51 s (bands at 142 k-points) on 16 vCPUs (AMD EPYC), summing to 2.2 min.", "PBEsol+U DFPT Γ-point phonons, permittivity and Born charges with their ground state (18 atoms, 60 k-points, further k-points of its own for the field's response, spin-polarised): 3.4 min on 16 vCPUs (AMD EPYC).", "Together these used 17 vCPU-hours."]}}